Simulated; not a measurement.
{"formula": "InP", "space_group": "F-43m", "property": "the optical frequencies, with the atoms that move in each", "method": {"name": "lattice dynamics at Γ, starting from the crystal as relaxed in BLYP", "program": "our DFT code", "run_in": "BLYP", "as_run": ["Our DFT code calculated the vibrations at Γ by perturbation theory in BLYP, for the relaxed crystal."], "in_general": "The harmonic frequencies at the zone centre of the primitive cell are calculated in the ground state's own method and magnetic order, for a metal or an insulator. They leave out the longitudinal shift, anharmonicity and the rest of the zone, so they can't show that a crystal is stable. Against 15 or more crystals' measurements, r²SCAN's and HSE06's highest frequency was typically 2 or 3% off, more if soft. Our DFT code gives the force constants, or VASP the forces on displaced atoms, from which our own scripts take them. The scripts impose the crystal's symmetry and the acoustic sum rule, and find the modes."}, "notes": ["Our DFT code calculated the vibrations at Γ by perturbation theory in BLYP, for the relaxed crystal."], "structure": {"cell": {"a": 6.073}, "sites": [["In", "4a", 0, 0, 0], ["P", "4c", 0.25, 0.25, 0.25]], "relaxed_in": "BLYP", "starting_structure": "a measured one from the Crystallography Open Database"}, "values": {"lowest_optical_vibration_at_Γ_in_cm⁻¹": 267, "highest_vibration_at_Γ_without_the_longitudinal_shift_in_cm⁻¹": 267}, "notes_on_the_results": {"notes": ["Optical vibrations at Γ in cm⁻¹: 267 (×3). Its kinetic energy is 79% P and 21% In.", "Each element's frequency in cm⁻¹, if one of its atoms moved in every primitive cell, all in step, with the other atoms held, as a root mean square over sites and directions: In 123 and P 237. The root mean square of all the frequencies at Γ, with the three acoustic ones as zero, is 189 cm⁻¹."]}, "run_times": {"this_calculation": ["Our DFT code, BLYP DFPT Γ-point phonons with their ground state (2 atoms, 15×15×15 k-mesh): 15 s on 4 vCPUs (Intel Xeon)."]}}